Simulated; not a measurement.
{"formula": "CsGeBrF2", "space_group": "P2_1/m", "property": "Bader charges", "method": {"name": "r²SCAN+rVV10, with Bader's analysis of the density", "program": "our DFT code", "known_error": "In our tests on over 100 crystals, our DFT code's and VASP's mean charges of an element differed by 0.01 e in the median, and by about 0.3 e at most, in perchlorates, where our DFT code's match a calculation with all the electrons."}, "notes": ["A Bader charge is not an oxidation state: in a salt it's usually smaller, and in an alloy it also counts how the atoms share the space.", "Our own script averages the atoms' charges, and gives any maximum of the density on a bond between two like atoms of a non-metal or metalloid to those atoms.", "The remaining notes are on the crystal's structure and ground state.", "The gap of a halide in r²SCAN+rVV10 is typically 25 to 35% too narrow, by our tests."], "structure": {"cell": {"a": 5.824, "b": 6.508, "c": 7.708, "beta": 112.05}, "sites": [["Cs", "2e", 0.1869, 0.25, 0.3459], ["Ge", "2e", 0.3483, 0.25, 0.8883], ["Br", "2e", 0.7682, 0.25, 0.8445], ["F", "4f", 0.2325, 0.048, 0.7123]], "relaxed_in": "r²SCAN+rVV10", "starting_structure": "a calculated one, made by putting other elements into a structure from the Materials Project or the Crystallography Open Database and relaxing it with the learned potential PET-OMat"}, "values": {"mean_charges_e": {"Cs": 0.9, "Ge": 1.32, "Br": -0.65, "F": -0.78}, "mean_basin_volumes_Å3": {"Cs": 37.6, "Ge": 20.9, "Br": 38.1, "F": 17.4}}, "ground_state": {"method": "r²SCAN+rVV10", "program": "our DFT code", "energy_above_hull_meV_per_atom": 75, "magnetic_order": "none"}, "notes_on_the_results": {"notes": ["The basins leave out 3% of the cell, where the density is under 0.001 electrons per bohr³."]}, "run_times": {"this_property": ["Our DFT code, r²SCAN+rVV10 single point with Bader charges (10 atoms, 150 k-points): 16 s on 16 vCPUs (Intel Xeon)."]}}